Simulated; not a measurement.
{"formula": "SrLaGaO4", "space_group": "I4mm", "property": "quasiparticle band gap", "method": {"name": "G₀W₀ from r²SCAN, without phonons or spin–orbit coupling, but for the values that name the coupling", "program": "dft", "known_error": "In our tests on 25 oxides such as SnO₂, CaO and LaAlO₃, G₀W₀ from r²SCAN missed 12 measured band gaps by 0.4 eV on average, either way, and lay 0.3 above 13 edges of absorption."}, "notes": ["r²SCAN puts the empty f levels of La among the d levels and mixes the two, which GW on fixed orbitals can't undo. Where those states form the conduction bottom, the gap can come out too wide. In our tests on eleven such crystals, a start from HSE06 gave from 0.7 eV less to 0.5 more than one from r²SCAN, and 0.2 less in the median, where in other wide gaps it gives 0.2 to 0.5 more.", "For the gap with spin–orbit coupling, each band edge is moved as the coupling moves it in r²SCAN.", "Excitons absorb light below this gap: by some tens of meV in a covalent semiconductor, by up to several tenths of an eV in an oxide, and by 1 to 4 eV where molecular ions or separate groups, such as NO₂⁻ or VO₄³⁻, hold them.", "The DFT code gives the quasiparticle levels, and our own scripts extrapolate them in plane waves and k-points and interpolate them onto a denser mesh of k-points.", "Coordinates of k are in the reciprocal axes of the conventional cell."], "structure": {"cell": {"a": 3.849, "c": 12.575}, "sites": [["Sr", "2a", 0, 0, 0], ["La", "2a", 0, 0, 0.2836], ["Ga", "2a", 0, 0, 0.6353], ["O", "2a", 0, 0, 0.4739], ["O", "2a", 0, 0, 0.8068], ["O", "4b", 0, 0.5, 0.147]], "relaxed_in": "r²SCAN", "starting_structure": "a calculated one from the Materials Project"}, "values": {"quasiparticle_weight_at_valence_top": 0.77, "quasiparticle_weight_at_conduction_bottom": 0.83, "gap_between_the_same_states_in_r²SCAN_eV": 3.75, "gap_between_the_same_states_with_bare_exchange_eV": 14.0}, "ground_state": {"method": "r²SCAN", "program": "dft", "energy_above_hull_meV_per_atom": 0, "band_gap_eV": 3.75, "magnetic_order": "none"}, "notes_on_the_results": {"notes": ["On 75 k-points, with the screening and the empty bands cut off at 100 eV, G₀W₀'s gap is an unconverged 5.08 eV. Extrapolating the mesh, from 32 and 75 points, changes that by 0.00 eV. Extrapolating the basis, by runs with harder PAW files and cutoffs of up to 260 eV on a coarser mesh, and by a remainder that is fitted to higher cutoffs in small cells, changes it by +0.43 eV. An edge lies between the mesh's points, where the correction is interpolated. The numerical error is about ±0.11 eV, mostly from the basis."]}, "run_times": {"this_property": ["G₀W₀@r²SCAN quasiparticle energies with their ground state, 6 runs (7 atoms): from 17 s (16 k-points, 240 bands, 100 eV screening cutoff) to 3.3 min (16 k-points, 920 bands, 260 eV screening cutoff) on 4 vCPUs (Intel Xeon), summing to 6.1 min.", "r²SCAN single point with band energies, 2 runs (7 atoms, 100 k-points): 5 s (bands at 2 k-points) and 8 s (bands at 13 k-points) on 4 vCPUs (Intel Xeon).", "r²SCAN+SOC single point with band energies (7 atoms, 100 k-points, with a search for the band edges over many further k-points): 7 s on 16 vCPUs (AMD EPYC).", "Together these used 27 vCPU-minutes."]}}